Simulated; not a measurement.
{"formula": "Pr2Co2I", "space_group": "P6_3/mmc", "property": "surface energy and work function", "of": {"face": "(1 0 -1 0)", "termination": "Co2I, with 4 Pr at 1.17 Å beneath it as cut"}, "method": {"name": "r²SCAN+rVV10 on a slab", "program": "our DFT code", "known_error": "In our r²SCAN tests on four faces of Fe and Ni, work functions were 0.25 to 1.0 eV too low, and Fe's mean surface energy matched measurement; other magnets' are untested."}, "notes": ["The slab was started in the crystal's magnetic order, and no other was tried at the face.", "The surface stress is rough: in our test on one face of a metal, it went from 0.8 to 1.9 N/m with the mesh and the thickness.", "The moments are sizes, for each element's outermost atoms, however deep those lie. Each is within a sphere whose radius is about 0.4 of its atom's shortest bond, so a change in that bond at the face changes the value by that alone.", "The cut breaks 11.2 Pr–Co (2.98 to 3.04 Å), 5.6 Co–Co (2.34 Å) and 5.6 Pr–I (3.44 Å) bonds per nm², for the two new faces together.", "The slab is bare and stoichiometric. A learned potential (PET-OMat) chose its cut and starting positions, from which r²SCAN+rVV10 relaxed it. A reconstruction may have been missed, and no other thickness was tried.", "The values leave out spin–orbit coupling.", "The remaining notes are on the crystal's structure and ground state.", "Pr is calculated as trivalent, with its 4f electrons held in the core, so their moment and levels are left out. Its PAW file is pslibrary's, regenerated with an added f projector that was set by agreement with VASP.", "The ground state's values with spin–orbit coupling are our DFT code's without it, plus the changes that VASP finds in r²SCAN, since our DFT code can't add it with our PAW files that hold 4f electrons in the core.", "r²SCAN+rVV10 can give a metal moments that are too large, or that the real one lacks, and can choose the wrong order."], "caution": "The crystal's structure or ground state is in some doubt; see the notes after the results.", "values": {"surface_energy_J_per_m2": 1.19, "work_function_eV": 3.43, "tensile_surface_stress_averaged_over_directions_N_per_m": 0.3, "outer_atoms_move_out_from_slab_middle_A": {"Co": -0.22, "I": 0.16}, "moment_within_spheres_of_topmost_atoms_μB": {"Co": 1.62}, "their_moment_within_spheres_in_the_crystal_μB": {"Co": 1.71}}, "structure": {"cell": {"a": 4.057, "c": 17.661}, "sites": [["Pr", "4e", 0, 0, 0.1072], ["Co", "4f", "1/3", "2/3", 0.5025], ["I", "2c", "1/3", "2/3", 0.25]], "relaxed_in": "r²SCAN+rVV10", "starting_structure": "a calculated one from the Materials Project", "slab": {"atoms": 30, "thickness_A": 10.5, "surface_cell": {"a": 4.06, "b": 17.66, "gamma": 90.0}}}, "ground_state": {"method": "r²SCAN+rVV10", "program": "our DFT code", "energy_above_hull_meV_per_atom": 0, "magnetic_order_without_4f_moments": "ferromagnetic", "kind_of_order_is_decided_in_this_method": false}, "notes_on_the_results": {"notes": ["Another cut of this face gives 1.28 J/m².", "The remaining notes are on the crystal's structure and ground state.", "The magnetic order is undecided, since the lowest states are too close to rank with confidence."]}, "run_times": {"this_property": ["The learned potential PET-OMat, first guess at the structure, which DFT may not use (10 atoms): 11 s on 4 vCPUs (Intel Xeon).", "The learned potential PET-OMat, screening and relaxations of candidate slabs, 3 runs (at most 96 atoms): from 36 s (1 face) to 2.9 min (14 faces) on 16 vCPUs, summing to 4.2 min.", "Our DFT code, r²SCAN+rVV10 relaxation in a fixed cell, 4 runs (spin-polarised, cell with vacuum, 6 steps): from 1.7 min (30 atoms, 27 k-points) to 3.7 min (40 atoms, 18 k-points) on 16 vCPUs (AMD EPYC), summing to 9.2 min.", "Our DFT code, r²SCAN+rVV10 single point, 7 runs (spin-polarised): from 90 s (10 atoms, 1,064 k-points) to 6.1 min (40 atoms, 42 k-points, cell with vacuum) on 16 vCPUs (AMD EPYC), summing to 19 min.", "Together these used 8.6 vCPU-hours.", "These runs were for 4 cuts of its faces together."]}}